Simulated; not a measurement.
{"formula": "HfSb", "space_group": "P2_13", "property": "surface energy and work function", "of": {"face": "(1 0 0)", "termination": "HfSb, with HfSb at 1.12 Å beneath it as cut"}, "method": {"name": "r²SCAN on a slab", "program": "dft", "known_error": "In our r²SCAN tests, work functions were 0.2 eV too low on average and up to 0.7 (37 faces of 16 crystals), and five elements' mean surface energies within 21% of measurement; compounds' are untested."}, "notes": ["The surface stress is rough: in our test on one face of a metal, it went from 0.8 to 1.9 N/m with the mesh and the thickness.", "The cut breaks 19.1 Hf–Sb (2.92 to 3.09 Å) and 12.7 Hf–Hf (3.45 Å) bonds per nm², for the two new faces together.", "The slab is bare and stoichiometric. A learned potential (PET-OMat) chose its cut and starting positions, from which r²SCAN relaxed it. A reconstruction may have been missed, and no other thickness was tried.", "The values leave out spin–orbit coupling.", "The remaining notes are on the crystal's structure and ground state.", "A real form can lie above another if it is made at high pressure or temperature. DFT can also misrank two forms, as r²SCAN puts rutile above anatase, and hcp Co above bcc."], "values": {"surface_energy_J_per_m2": 1.1, "work_function_eV": 4.05, "tensile_surface_stress_averaged_over_directions_N_per_m": 1.9, "outer_atoms_move_out_from_slab_middle_A": {"Sb": 0.33, "Hf": -0.24}}, "structure": {"cell": {"a": 5.611}, "sites": [["Hf", "4a", 0.1061, 0.1061, 0.1061], ["Sb", "4a", 0.4068, 0.4068, 0.4068]], "relaxed_in": "r²SCAN", "starting_structure": "a calculated one from the Materials Project", "slab": {"atoms": 24, "thickness_A": 16.8, "surface_cell": {"a": 5.61, "b": 5.61, "gamma": 90.0}}}, "ground_state": {"method": "r²SCAN", "program": "dft", "energy_above_hull_meV_per_atom": 12, "magnetic_order": "none"}, "notes_on_the_results": {"notes": ["The remaining notes are on the crystal's structure and ground state.", "The crystal lies 12 meV per atom above another structure of this formula, one from the Materials Project in space group Cmcm."]}, "run_times": {"this_property": ["The learned potential PET-OMat, first guess at the structure, which DFT may not use (8 atoms): 11 s on 4 vCPUs (AMD EPYC).", "The learned potential PET-OMat, screening and relaxations of candidate slabs, 3 runs (at most 112 atoms): from 41 s (1 face) to 2.6 min (8 faces) on 16 vCPUs (AMD EPYC), summing to 4.5 min.", "r²SCAN relaxation in a fixed cell, 4 runs (cell with vacuum): from 35 s (32 atoms, 25 k-points, 6 steps) to 5.8 min (64 atoms, 15 k-points, 6 steps) on 16 vCPUs (AMD EPYC), summing to 8.4 min.", "r²SCAN single point, 4 runs: from 61 s (24 atoms, 100 k-points, cell with vacuum) to 4.2 min (64 atoms, 28 k-points, cell with vacuum) on 16 vCPUs (AMD EPYC), summing to 8.4 min.", "r²SCAN single point, 4 runs: from 42 s (8 atoms, 1,029 k-points) to 2.3 min (32 atoms, 49 k-points, cell with vacuum) on 4 vCPUs, summing to 6.7 min.", "Together these used 6.1 vCPU-hours.", "These runs were for 4 cuts of its faces together."]}}